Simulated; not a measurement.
{"formula": "Na2Mg2(SO4)3", "space_group": "C2/c", "property": "relaxed structure and formation energy", "method": {"name": "r²SCAN", "program": "dft", "known_error": "On oxides and halides in our tests, it missed measured formation enthalpies by 0.07 eV per atom and volumes by 1% on average. Its competing phases and elements may have used any of our builds. Put on one zero, their energies agreed within 0.13 meV per atom in nine of ten, but about one magnetic run in fifty ended in another state."}, "notes": ["The hull is built from a list of measured and predicted phases of these elements, in the same method. Most of those were relaxed by a learned potential and then loosely by DFT, which in a few left the potential's cell as it was.", "A label such as Na1 counts that element's sites, in the structure's order.", "The formation energy is relative to bcc Na, hcp Mg, orthorhombic S₈ and O₂ molecules.", "Our list of phases has no other structure of this formula, so none was compared.", "The relaxed crystal is itself among the listed phases, one from the Materials Project.", "The gap in r²SCAN is typically 20 to 30% too narrow, by our tests."], "structure": {"cell": {"a": 15.098, "b": 8.657, "c": 8.779, "beta": 124.15}, "sites": [["Na", "4c", 0.25, 0.25, 0], ["Na", "4e", 0, 0.6026, 0.25], ["Mg", "8f", 0.1021, 0.2429, 0.5548], ["S", "4e", 0, 0.9507, 0.25], ["S", "8f", 0.1447, 0.3938, 0.237], ["O", "8f", 0.0505, 0.3424, 0.0571], ["O", "8f", 0.0563, 0.0445, 0.4166], ["O", "8f", 0.0798, 0.1525, 0.752], ["O", "8f", 0.1295, 0.3557, 0.3841], ["O", "8f", 0.1533, 0.4351, 0.7375], ["O", "8f", 0.2404, 0.3219, 0.2639]], "relaxed_in": "r²SCAN", "before_relaxation": {"source": "a calculated one from the Materials Project", "space_group": "C2/c", "cell": {"a": 15.295, "b": 8.724, "c": 9.045, "beta": 124.01}, "sites": [["Na", "4c", 0.25, 0.25, 0], ["Na", "4e", 0, 0.6137, 0.25], ["Mg", "8f", 0.1035, 0.2444, 0.5512], ["S", "4e", 0, 0.9573, 0.25], ["S", "8f", 0.1461, 0.3951, 0.2473], ["O", "8f", 0.0522, 0.3305, 0.0836], ["O", "8f", 0.0666, 0.0505, 0.4099], ["O", "8f", 0.072, 0.1459, 0.7316], ["O", "8f", 0.1415, 0.3706, 0.4046], ["O", "8f", 0.1471, 0.4336, 0.7299], ["O", "8f", 0.2407, 0.3265, 0.2688]]}}, "values": {"formation_energy_eV_per_atom": -2.072, "energy_above_hull_meV_per_atom": 0, "cohesive_energy_eV_per_atom": 4.63, "band_gap_eV": 6.28, "gap_is_direct": true, "least_direct_gap_eV": 6.28, "density_g_per_cm3": 2.68, "volume_Å3_per_atom": 12.49, "magnetic_order": "none", "dimensions_of_bonding": 3, "is_polar": false, "nearest_neighbours_Å": {"S–O": 1.46, "Mg–O": 1.99, "Na–O": 2.4}, "neighbours": {"Na1": "6 O (2 at 2.40, 2 at 2.48 and 2 at 2.50 Å)", "Na2": "8 O (4 at 2.40, 2 at 2.43 and 2 at 2.68 Å) [2 more O at 3.16 Å]", "Mg": "6 O at 1.99 to 2.13 Å [MgO₆ octahedron, angles 80 to 99°]", "S1 and S2": "4 O at 1.46 to 1.49 Å", "O1, O4 and O6": "1 S at 1.47 to 1.48 Å, 1 Mg at 2.02 to 2.12 Å and 1 Na at 2.40 to 2.68 Å", "O2": "1 S at 1.46 Å and 1 Mg at 1.99 Å", "O3 and O5": "1 S at 1.49 Å, 1 Mg at 2.09 to 2.13 Å and 2 Na at 2.40 to 2.50 Å"}, "shortest_distances_of_other_pairs_Å": {"Na–S": 2.89, "Na–Mg": 3.17, "Na–Na": 3.37}, "lowest_mixture_of_other_formulas": [{"formula": "MgSO4", "space_group": "Cmcm", "share_of_atoms": 0.526, "formation_energy_eV_per_atom": -2.123, "structure_is_from": "the Materials Project"}, {"formula": "Na6Mg(SO4)4", "space_group": "P2_1/c", "share_of_atoms": 0.474, "formation_energy_eV_per_atom": -2.015, "structure_is_from": "the Materials Project"}], "energy_above_that_mixture_meV_per_atom": 0}, "notes_on_the_results": {"notes": ["DFT reaches this structure both by itself and after a learned potential has taken the relaxation's first steps. No distortion of lower symmetry was looked for, except any that an order of spins or orbitals brings, so the crystal may be unstable against one.", "Through its 6 O, Na1 shares faces with 2 Mg, edges with 2 Na, and corners with 6 S. Through its 8 O, Na2 shares faces with 2 Mg, edges with 2 Na and 3 S, and corners with 2 Mg and 2 S. Through its 6 O, Mg shares faces with 2 Na, and corners with 1 Na and 6 S. Through its 4 O, S1 shares an edge with 1 Na, and corners with 2 Na and 4 Mg. Through its 4 O, S2 shares an edge with 1 Na, and corners with 3 Na and 4 Mg.", "No moments survive from a start with parallel spins.", "The band gap is direct, at Γ."]}, "run_times": {"relaxation_and_ground_state": ["The learned potential PET-MAD, first guess at the structure, which DFT may not use (38 atoms): 16 s on 4 vCPUs (AMD EPYC).", "r²SCAN single point, 3 runs (38 atoms): from 23 s (96 k-points) to 28 s (3×3×3 k-mesh, spin-polarised) on 4 vCPUs, summing to 78 s.", "r²SCAN relaxation, 2 runs (38 atoms): 17 s (3×3×3 k-mesh, 4 steps) and 19 s (16 k-points, 6 steps) on 4 vCPUs (AMD EPYC 9R45).", "r²SCAN single point with band energies, 2 runs (38 atoms, 3×3×3 k-mesh): 12 s (bands at 5 k-points) and 53 s (bands at 65 k-points) on 4 vCPUs (Intel Xeon 6975P-C).", "Together these used 13 vCPU-minutes."]}}